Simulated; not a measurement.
{"formula": "Mg4NiPt2", "space_group": "R-3m", "property": "relaxed structure and formation energy", "method": {"name": "r²SCAN", "program": "our DFT code", "known_error": "On alloys and other crystals with few anions or none in our tests, it missed measured formation enthalpies by 0.05 eV per atom and volumes by 1.5% on average. Its competing phases and elements may have used any of our builds. Put on one zero, their energies agreed within 0.13 meV per atom in nine of ten, but about one magnetic run in fifty ended in another state."}, "notes": ["A learned potential took the relaxation's first steps, and DFT finished it. No distortion of lower symmetry was looked for, except any that an order of spins or orbitals brings, so the crystal may be unstable against one.", "The values with spin–orbit coupling rest on a further run, with no atom moved. All the others leave it out. In our tests on six compounds, our DFT code and VASP differed by 0.01 eV per atom on average in the coupling's effect on the formation energy.", "The hull is built from a list of measured and predicted phases of these elements, in the same method. Most of those were relaxed by a learned potential and then loosely by DFT, which in a few left the potential's cell as it was.", "In our tests the cohesive energies of 22 transition metals missed by 0.4 eV per atom on average, and a compound carries its elements' errors in proportion.", "The states at the Fermi level are averaged over about 0.1 eV.", "A label such as Mg1 counts that element's sites, in the structure's order.", "The formation energy is relative to hcp Mg, ferromagnetic fcc Ni and fcc Pt.", "Our list of phases has no other structure of this formula, so none was compared."], "structure": {"cell": {"a": 4.41, "c": 21.06}, "sites": [["Mg", "6c", 0, 0, 0.1278], ["Mg", "6c", 0, 0, 0.381], ["Ni", "3a", 0, 0, 0], ["Pt", "6c", 0, 0, 0.2556]], "relaxed_in": "r²SCAN", "before_relaxation": {"source": "a calculated one from the Alexandria database", "space_group": "R-3m", "cell": {"a": 4.45, "c": 21.268}, "sites": [["Mg", "6c", 0, 0, 0.1278], ["Mg", "6c", 0, 0, 0.3807], ["Ni", "3a", 0, 0, 0], ["Pt", "6c", 0, 0, 0.2552]]}}, "values": {"formation_energy_eV_per_atom": -0.59, "energy_above_hull_meV_per_atom": 55, "cohesive_energy_eV_per_atom": 3.86, "band_gap_eV": 0.0, "states_at_fermi_level_per_eV_per_atom": 0.37, "unenhanced_sommerfeld_coefficient_mJ_per_K2_per_mol_of_atoms": 0.86, "density_g_per_cm3": 7.67, "volume_Å3_per_atom": 16.89, "magnetic_order": "none", "formation_energy_with_spin_orbit_eV_per_atom": -0.565, "band_gap_with_spin_orbit_eV": 0.0, "states_at_fermi_level_with_spin_orbit_per_eV_per_atom": 0.38, "dimensions_of_bonding": 3, "is_polar": false, "nearest_neighbours_Å": {"Mg–Pt": 2.62, "Mg–Ni": 2.69}, "neighbours": {"Mg1": "1 Ni at 2.69 Å, 4 Pt (1 at 2.69 and 3 at 2.76 Å) and 6 Mg (3 at 3.03 and 3 at 3.05 Å)", "Mg2": "4 Pt (3 at 2.62 and 1 at 2.64 Å), 3 Ni at 2.74 Å and 3 Mg at 3.05 Å", "Ni": "8 Mg (2 at 2.69 and 6 at 2.74 Å) and 6 Pt at 3.03 Å", "Pt": "8 Mg at 2.62 to 2.76 Å and 3 Ni at 3.03 Å"}, "lowest_mixture_of_other_formulas": [{"formula": "Mg2Pt", "space_group": "I4/mcm", "share_of_atoms": 0.429, "formation_energy_eV_per_atom": -0.739, "structure_is_from": "the Materials Project"}, {"formula": "Mg3Pt2", "space_group": "C2/c", "share_of_atoms": 0.357, "formation_energy_eV_per_atom": -0.82, "structure_is_from": "our own calculations"}, {"formula": "MgNi2", "space_group": "P6_3/mmc", "share_of_atoms": 0.214, "formation_energy_eV_per_atom": -0.167, "structure_is_from": "the Materials Project"}], "energy_above_that_mixture_meV_per_atom": 55}, "notes_on_the_results": {"notes": ["No lower state came from starting with parallel or opposed spins."]}, "run_times": {"relaxation_and_ground_state": ["The learned potential PET-OMat, first guess at the structure, which DFT may not use (7 atoms): 9 s on 4 vCPUs (AMD EPYC).", "Our DFT code, r²SCAN single point, 7 runs: from 7 s (7 atoms, 256 k-points, light settings) to 22 s (14 atoms, 128 k-points, spin-polarised, light settings) on 4 vCPUs (AMD EPYC), summing to 90 s.", "Our DFT code, r²SCAN single point, 2 runs (14 atoms, 128 k-points, spin-polarised, light settings): 11 to 13 s each on 16 vCPUs (AMD EPYC).", "Our DFT code, r²SCAN relaxation (7 atoms, 338 k-points, 5 steps): 16 s on 4 vCPUs (AMD EPYC).", "Our DFT code, r²SCAN relaxation (7 atoms, 864 k-points, 4 steps): 9 s on 16 vCPUs (AMD EPYC).", "Our DFT code, r²SCAN single point with band energies (7 atoms, 392 k-points, bands at 213 k-points): 19 s on 4 vCPUs (AMD EPYC).", "Our DFT code, r²SCAN single point with density of states (7 atoms, 196 k-points, 1,568-point k-mesh for the density of states): 11 s on 4 vCPUs (AMD EPYC).", "Our DFT code, r²SCAN+SOC single point with density of states (7 atoms, 196 k-points, 1,568-point k-mesh for the density of states): 14 s on 16 vCPUs (AMD EPYC).", "Together these used 22 vCPU-minutes."]}}